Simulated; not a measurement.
{"formula": "CsKB8O12F2", "space_group": "P321", "property": "orbital make-up of the electronic states", "method": {"name": "r²SCAN, with Löwdin's projections of the states", "program": "our DFT code", "known_error": "In our tests on 61 crystals, our DFT code and VASP agreed within 0.05 eV on a centre and 1 point on a share nine times in ten, but another choice of orbitals often changes a share by 10 to 60% of itself, and typically moves a centre by 0.1 eV, or by 0.3 for an early metal's d and 0.7 for a metal's p."}, "notes": ["Our DFT code projects the states on free atoms' orbitals, made orthogonal by Löwdin's method, and our own script averages over energy, so counts and shares are approximate.", "A shell's centre is the mean energy of the middle 80% of its filled states, over all its element's atoms, and its marks are the means around their 10% and 90% points. Its count includes its share of the bonds, so a formally empty shell has one too.", "What a shell has below the lowest energy that is counted, as in the 2s bands of N, O and F, is left out, so its count can be short.", "Energies are from the valence-band top, and states are counted down to −12 eV, or −17 for Cs 5p and K 3p. A shell may have gaps between its marks, so its centre is a mean and needn't be a level. Weight in a distant band can pull a mark far out, and the centre too.", "The shares of the highest filled and the lowest empty state are means over any states that are degenerate with them. Those within 0.3 eV can differ, since a flatter band nearby can outweigh that state.", "The empty d shell of Cs isn't projected on, so the other atoms' shares take in part of that weight.", "These states are calculated without spin–orbit coupling, which would split Cs 5p.", "The remaining notes are on the crystal's structure and ground state.", "The gap in r²SCAN is typically 20 to 30% too narrow, by our tests."], "caution": "Some of these results are doubtful; see the notes after them.", "structure": {"cell": {"a": 6.619, "c": 7.608}, "sites": [["Cs", "1a", 0, 0, 0], ["K", "1b", 0, 0, 0.5], ["B", "2d", "1/3", "2/3", 0.237], ["B", "6g", 0.0976, 0.5964, 0.7024], ["O", "6g", 0.1255, 0.67, 0.2956], ["O", "6g", 0.168, 0.4325, 0.7001], ["F", "2d", "1/3", "2/3", 0.0488]], "relaxed_in": "r²SCAN", "starting_structure": "a calculated one from the Open Quantum Materials Database"}, "values": {"filled_shells": {"Cs 5p": {"electrons_per_atom": 6.0, "centre_eV": -5.49, "lower_mark_eV": -5.6, "upper_mark_eV": -4.8}, "K 3p": {"electrons_per_atom": 6.0, "centre_eV": -10.49, "lower_mark_eV": -10.6, "upper_mark_eV": -10.4}, "B 2p": {"electrons_per_atom": 1.1, "centre_eV": -4.64, "lower_mark_eV": -7.2, "upper_mark_eV": -1.8}, "O 2p": {"electrons_per_atom": 4.9, "centre_eV": -2.68, "lower_mark_eV": -7.1, "upper_mark_eV": -0.3}, "F 2p": {"electrons_per_atom": 5.6, "centre_eV": -2.55, "lower_mark_eV": -5.2, "upper_mark_eV": -0.6}}, "shares_within_0.3_eV_of_the_valence_band_top_percent": {"O 2p": 86, "F 2p": 11, "B 2p": 2, "the rest": 2}, "shares_within_0.3_eV_of_the_conduction_band_bottom_percent": {"B 2p": 2, "O 2p": 2, "the rest": 96}, "shares_of_the_highest_filled_state_percent": {"O 2p": 89, "F 2p": 8, "B 2p": 1, "the rest": 2}, "shares_of_the_lowest_empty_state_percent": {"B 2p": 1, "O 2p": 1, "the rest": 99}}, "ground_state": {"method": "r²SCAN", "program": "our DFT code", "energy_above_hull_meV_per_atom": 0, "magnetic_order": "none"}, "notes_on_the_results": {"notes": ["The highest energy at which Cs 5p holds most of the states is −5.49 eV, with no empty range between that and the next filled states. The highest energy at which K 3p holds most of the states is −10.44 eV, and the next band begins 2.00 eV above that.", "The rest of the states lies in shells that aren't named, such as most elements' outer s, or in no orbital, as between the atoms. At the conduction-band bottom it is so large that the named shells are a poor description. Most metals' empty p shells aren't projected on, so their neighbours' counts and shares take in part of that weight."]}, "run_times": {"this_property": ["Our DFT code, r²SCAN single point with density of states (24 atoms, 100 k-points, 800-point k-mesh for the density of states): 21 s on 16 vCPUs (AMD EPYC)."]}}